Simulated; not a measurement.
{"formula": "KLuW2O8", "space_group": "C2/c", "property": "band gap", "method": {"name": "HSE06, without phonons or spin–orbit coupling, but for the values that name the coupling", "program": "dft"}, "notes": ["HSE06's band edges were sought on its k-mesh, at points where the ground state's bands lie at or near their edges, and where its own levels pointed to a narrower gap. So a place that symmetry doesn't fix is usually taken from those bands, and is only rough.", "The change that spin–orbit coupling makes to the gap is from HSE06 made self-consistent with it.", "Coordinates of k are in the reciprocal axes of the conventional cell."], "caution": "The crystal's structure or ground state is in some doubt; see the notes after the results.", "structure": {"cell": {"a": 10.631, "b": 10.242, "c": 7.49, "beta": 130.85}, "sites": [["K", "4e", 0, 0.201, 0.25], ["Lu", "4e", 0, 0.773, 0.25], ["W", "8f", 0.1978, 0.4994, 0.2353], ["O", "8f", 0.0219, 0.3903, 0.967], ["O", "8f", 0.1258, 0.0849, 0.6893], ["O", "8f", 0.1919, 0.4238, 0.4447], ["O", "8f", 0.2202, 0.1573, 0.1209]], "relaxed_in": "r²SCAN", "starting_structure": "a measured one from the Crystallography Open Database"}, "values": {"band_gap_eV": 5.07, "gap_type": "indirect, but nearly direct", "valence_top_at": "zone-boundary point k = (0, 1, 0)", "conduction_bottom_at": "near k = (0, 0.39, 0)", "least_direct_gap_eV": 5.1, "least_direct_gap_at": "zone-boundary point k = (0, 1, 0)", "band_gap_with_spin_orbit_eV": 5.05, "least_direct_gap_with_spin_orbit_eV": 5.08}, "ground_state": {"method": "r²SCAN", "program": "dft", "energy_above_hull_meV_per_atom": 0, "band_gap_eV": 4.0, "band_gap_with_spin_orbit_eV": 3.94, "magnetic_order": "none"}, "notes_on_the_results": {"notes": ["The remaining notes are on the crystal's structure and ground state.", "Learned potentials relaxed some other structures of this formula and put them higher, and DFT didn't calculate them, so one may still be lower."], "on_the_method": {"known_error": "In our tests on 35 oxides of early transition metals to which it gave over 4 eV, HSE06's gap was always wider than the measured one, mostly an edge of absorption, by 1.0 eV on average."}}, "run_times": {"this_property": ["HSE06 single point with band energies, 2 runs (24 atoms, 16 k-points): 34 s (bands at 2 k-points) and 37 s (bands at 4 k-points) on 16 vCPUs (AMD EPYC).", "HSE06+SOC single point with band energies (24 atoms, 16 k-points, bands at 2 k-points): 3.1 min on 32 vCPUs (AMD EPYC).", "Together these used 2.0 vCPU-hours."]}}